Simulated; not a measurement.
{"formula": "Y3Zn2Si3", "space_group": "Cmcm", "property": "orbital make-up of the electronic states", "method": {"name": "r²SCAN, with Löwdin's projections of the states", "program": "our DFT code", "known_error": "In our tests on 61 crystals, our DFT code and VASP agreed within 0.05 eV on a centre and 1 point on a share nine times in ten, but another choice of orbitals often changes a share by 10 to 60% of itself, and typically moves a centre by 0.1 eV, or by 0.3 for an early metal's d and 0.7 for a metal's p."}, "notes": ["Our DFT code projects the states on free atoms' orbitals, made orthogonal by Löwdin's method, and our own script averages over energy, so counts and shares are approximate.", "A shell's centre is the mean energy of the middle 80% of its filled states, over all its element's atoms, and its marks are the means around their 10% and 90% points. Its count includes its share of the bonds, so a formally empty shell has one too.", "In our tests against measurement (in arXiv:1505.05245 and arXiv:2007.11150), r²SCAN put the d states of Zn and Cd 1.6 to 3.2 eV too high.", "Energies are from the Fermi level, and states are counted down to −17 eV. A shell may have gaps between its marks, so its centre is a mean and needn't be a level. Weight in a distant band can pull a mark far out, and the centre too.", "Densities of states are of both spins, and are converged to about 5%, except beside narrow peaks and in dips. Those at the Fermi level are averaged over about 0.1 eV, so beside a steep edge they take in its tail.", "The rest of the states lies in shells that aren't named, such as most elements' outer s, or in no orbital, as between the atoms. Most metals' empty p shells aren't projected on, so their neighbours' counts and shares take in part of that weight.", "The d shell of Y is wide enough to take in part of the neighbours' states, so its weight in the filled states and at the Fermi level can be too high."], "values": {"filled_shells": {"Y 4d": {"electrons_per_atom": 2.3, "centre_eV": -2.12, "lower_mark_eV": -7.1, "upper_mark_eV": -0.2}, "Zn 3d": {"electrons_per_atom": 9.9, "centre_eV": -7.82, "lower_mark_eV": -8.3, "upper_mark_eV": -7.4}, "Si 3p": {"electrons_per_atom": 3.3, "centre_eV": -2.99, "lower_mark_eV": -6.5, "upper_mark_eV": -1.2}}, "states_at_the_fermi_level_per_eV_per_atom": 0.48, "mean_states_per_eV_per_atom_in_ranges_from_the_fermi_level": {"−1.5 to 0 eV": 0.45, "−0.3 to 0 eV": 0.64, "0 to 0.3 eV": 0.4, "0 to 1.5 eV": 0.34}, "shares_at_the_fermi_level_percent": {"Y 4d": 70, "Si 3p": 13, "Zn 3d": 1, "the rest": 16}, "states_at_the_fermi_level_per_eV_per_atom_of_its_element": {"Y 4d": 0.89, "Zn 3d": 0.019, "Si 3p": 0.17}}, "structure": {"cell": {"a": 4.095, "b": 10.675, "c": 14.812}, "sites": [["Y", "4c", 0, 0.0644, 0.25], ["Y", "8f", 0, 0.3584, 0.0971], ["Zn", "8f", 0, 0.3536, 0.6191], ["Si", "4c", 0, 0.7879, 0.25], ["Si", "8f", 0, 0.0785, 0.0539]], "relaxed_in": "r²SCAN", "starting_structure": "a calculated one from the Alexandria database"}, "ground_state": {"method": "r²SCAN", "program": "our DFT code", "energy_above_hull_meV_per_atom": 88, "magnetic_order": "none"}, "notes_on_the_results": {"notes": ["Within 1.5 eV of the Fermi level the density of states, per eV and atom and averaged over about 0.1 eV, is highest (0.66) at −0.45 eV. It stays above half of that from −0.62 to +0.47 eV. Within 1.5 eV of the Fermi level it is lowest (0.19) at −0.80 eV."]}, "run_times": {"this_property": ["Our DFT code, r²SCAN single point with density of states (16 atoms, 243 k-points, 1,445-point k-mesh for the density of states): 26 s on 16 vCPUs (AMD EPYC)."]}}